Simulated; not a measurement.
{"material": "amorphous In₈₄W₁₆ oxide", "family": "amorphous oxide semiconductors", "design": {"base": "In", "second": "W", "second_percent": 16, "third": null, "third_percent": 0, "fourth": null, "fourth_percent": 0}, "nominal_atomic_percent": {"In": 30.66, "O": 63.5, "W": 5.84}, "method": "One cell of this glass, which learned potentials quenched from the melt and DFT then relaxed. One cell's values scatter about the glass's. Springs kept the hot anions from pairing. So fast a quench leaves more disorder than a real glass has, and the composition may really crystallise or unmix. VASP then calculated the cells in r²SCAN+rVV10 at one k-point, without spin. A cell counts as relaxed if no force is over 0.15 eV/Å. A learned potential proposes how the ions follow a strain or a field, and directions in which it slides are pinned. That can leave one cell's modulus a fifth too high. The moduli are Voigt's averages, an upper bound. Neighbours are counted within 1.32 times the cation's usual distance to its three nearest anions, and their means are over the cations. The mean bond length averages each kind of bond's median. The formation energy is from the elements' crystals and molecules, whose runs had their own cutoff and k-meshes, with no correction. The electrons' responses are plain r²SCAN's. ε∞ is from our DFT code, by perturbation theory on a 3×3×3 mesh, with the cells as VASP had relaxed them. The ions' part of κ is VASP's, with Born charges from a finite field at one k-point. The spectrum is VASP's, of independent electrons on a 3×3×3 mesh, with the empty bands raised by HSE06's shift. Tauc's line is fitted where α is 30,000 to 200,000 per cm, and no gap is given where it ends well below the cells' lowest transitions. The index is at 633 nm, from our DFT code's ε∞, with that spectrum's dispersion.", "check_against_measurements": {"summary": "Against measurements on dense films and bulk glasses of oxides and oxynitrides, this method's mean error, and its root-mean-square error in a change, were: density 1% low and 5% (45 cases); Young's modulus 18% low and 21% (29 cases); index 1% high and 3% (34 cases); dielectric constant κ 3% low and 37% (76 cases); Tauc gap 13% low and 23% (31 cases, and 1 with no value). Over amorphous materials of all sorts, they were 1% high and 2% for 50 bond lengths, and 1% high and 13% for 53 coordination numbers. No formation energy or thermal conductivity was compared. Those cases had ε∞ from VASP's finite field at one k-point, so the index and κ with our DFT code's ε∞ haven't been compared with measurements.", "properties": {"density": {"bar": "met", "least_change_taken_as_resolved": "12%"}, "Young's modulus": {"bar": "missed, with an error in a change of 21% (23% among films), against a bar of 11% and 64% for predicting no change", "least_change_taken_as_resolved": "26%"}, "refractive index": {"bar": "missed, with an error in a change of 4.1% among films, against a bar of 3.5% and 19% for predicting no change", "least_change_taken_as_resolved": "7%"}, "dielectric constant κ": {"bar": "missed, with an error in a change of 37% (45% among films), against a bar of 15% and 90% for predicting no change", "least_change_taken_as_resolved": "57%"}, "mean bond length": {"bar": "missed, with an error in a change of 2.7% among films, against a bar of 2% and 22% for predicting no change", "least_change_taken_as_resolved": "4%"}, "mean coordination number": {"bar": "missed, with an error in a change of 13% (15% among films), against a bar of 10% and 69% for predicting no change", "least_change_taken_as_resolved": "17%"}}}, "atoms_in_the_cell": {"In": 32, "O": 66, "W": 6}, "density_g_per_cm3": 6.95, "youngs_modulus_gpa": 90.001, "mean_coordination": 5.658, "mean_bond_length_angstrom": 2.12, "formation_energy_ev_per_atom": -1.873, "static_dielectric_constant": 19.431, "refractive_index": 2.167, "tauc_gap_ev": 2.911, "bulk_modulus_gpa": 86.089, "shear_modulus_gpa": 33.943, "electronic_dielectric_constant": 4.445, "hse06_gap_between_levels_at_gamma_ev": 2.632, "failures": [], "structure_from_the_learned_potential": {"cubic_cell_side_angstrom": 11.213, "positions_angstrom": {"In": [[7.538, 9.421, 10.521], [0.998, 2.641, 1.808], [3.232, 8.171, 4.863], [0.602, 5.272, 3.312], [7.959, 0.321, 4.964], [3.679, 2.007, 2.703], [4.58, 10.911, 5.545], [3.614, 5.405, 7.808], [4.922, 7.283, 11.162], [9.073, 10.55, 1.896], [8.129, 3.107, 7.848], [7.163, 5.475, 5.082], [5.84, 4.879, 2.037], [9.161, 6.755, 9.162], [9.02, 10.465, 7.804], [5.799, 10.108, 2.187], [2.603, 4.741, 11.201], [1.265, 10.705, 7.451], [7.34, 1.681, 11.112], [2.647, 1.955, 9.934], [5.44, 2.76, 5.36], [10.248, 4.149, 10.759], [1.249, 10.904, 4.148], [3.59, 4.996, 4.191], [5.691, 7.898, 7.787], [0.664, 8.359, 2.578], [2.452, 2.327, 6.364], [6.378, 4.638, 10.114], [2.795, 10.444, 1.254], [10.388, 2.282, 5.643], [8.709, 6.704, 1.582], [7.195, 8.453, 4.681]], "O": [[5.416, 5.903, 3.908], [5.117, 9.205, 4.356], [11.203, 7.743, 9.453], [1.858, 0.874, 2.549], [7.012, 7.175, 6.337], [4.963, 3.431, 3.366], [4.018, 7.232, 6.667], [0.504, 2.6, 10.162], [4.466, 0.637, 9.883], [8.502, 8.674, 8.865], [9.034, 4.055, 1.361], [10.711, 6.759, 2.44], [8.131, 4.851, 9.058], [0.733, 4.587, 0.942], [1.601, 5.857, 7.293], [10.818, 9.346, 6.987], [2.383, 9.413, 3.094], [2.89, 2.698, 0.707], [2.338, 6.573, 3.76], [6.767, 3.927, 6.382], [4.11, 5.657, 1.007], [5.019, 1.624, 7.189], [4.429, 8.955, 1.087], [0.922, 8.37, 4.934], [10.524, 1.673, 1.173], [9.438, 8.391, 4.734], [9.594, 4.009, 6.549], [9.648, 6.137, 11.022], [8.399, 8.68, 1.061], [10.877, 4.839, 8.796], [1.421, 8.845, 0.52], [8.069, 1.477, 1.966], [8.818, 1.298, 6.822], [3.109, 3.955, 9.322], [2.111, 3.743, 3.353], [0.799, 3.546, 6.32], [7.563, 10.102, 3.334], [5.784, 8.542, 9.752], [2.657, 6.794, 10.093], [7.856, 6.708, 3.524], [7.778, 3.71, 3.705], [6.737, 6.171, 0.58], [9.212, 2.244, 10.138], [9.634, 10.858, 11.084], [10.853, 10.136, 2.906], [3.744, 4.047, 6.123], [6.06, 0.916, 4.68], [0.696, 0.836, 5.786], [2.178, 9.431, 8.927], [11.049, 6.008, 5.259], [4.438, 0.362, 1.818], [10.027, 6.723, 7.237], [5.206, 5.999, 9.057], [10.665, 3.424, 3.474], [6.232, 3.378, 0.518], [3.53, 1.46, 4.85], [9.454, 1.361, 4.028], [7.287, 11.148, 9.014], [10.753, 0.193, 8.788], [5.206, 10.264, 7.533], [6.541, 2.351, 9.142], [7.79, 9.932, 6.195], [2.636, 10.095, 5.826], [2.333, 1.176, 8.046], [1.335, 0.289, 10.936], [6.935, 10.945, 0.549]], "W": [[8.982, 2.868, 2.711], [10.831, 0.943, 10.535], [5.608, 0.585, 8.537], [10.663, 7.889, 5.816], [1.541, 8.204, 10.035], [11.205, 5.088, 7.064]]}}, "structure_relaxed_by_dft": {"cubic_cell_side_angstrom": 11.17, "positions_angstrom": {"In": [[7.502, 9.375, 10.492], [0.994, 2.619, 1.802], [3.24, 8.135, 4.834], [0.59, 5.227, 3.286], [7.928, 0.294, 4.936], [3.683, 2.022, 2.696], [4.577, 10.861, 5.515], [3.601, 5.401, 7.779], [4.897, 7.263, 11.104], [9.084, 10.478, 1.939], [8.12, 3.061, 7.863], [7.204, 5.401, 5.102], [5.868, 4.918, 2.066], [9.117, 6.716, 9.114], [8.955, 10.409, 7.747], [5.771, 10.07, 2.185], [2.608, 4.739, 0.019], [1.26, 10.671, 7.401], [7.242, 1.666, 11.09], [2.63, 1.96, 9.894], [5.437, 2.748, 5.339], [10.192, 4.149, 10.74], [1.263, 10.858, 4.128], [3.589, 4.995, 4.171], [5.704, 7.892, 7.742], [0.759, 8.271, 2.569], [2.45, 2.326, 6.322], [6.324, 4.613, 10.079], [2.791, 10.431, 1.234], [10.346, 2.279, 5.569], [8.702, 6.669, 1.573], [7.153, 8.368, 4.64]], "O": [[5.421, 5.913, 3.954], [5.111, 9.154, 4.318], [11.161, 7.736, 9.386], [1.855, 0.863, 2.522], [7.022, 7.111, 6.325], [4.974, 3.445, 3.359], [4.006, 7.223, 6.643], [0.48, 2.62, 10.157], [4.413, 0.611, 9.872], [8.452, 8.636, 8.826], [8.962, 4.09, 1.388], [10.669, 6.739, 2.444], [8.103, 4.814, 9.059], [0.737, 4.592, 0.974], [1.593, 5.847, 7.257], [10.749, 9.339, 6.947], [2.437, 9.388, 3.086], [2.885, 2.694, 0.702], [2.324, 6.561, 3.68], [6.752, 3.879, 6.407], [4.112, 5.65, 1.044], [4.99, 1.598, 7.15], [4.397, 8.93, 1.067], [0.94, 8.334, 4.924], [10.416, 1.753, 1.198], [9.394, 8.379, 4.678], [9.541, 4.001, 6.513], [9.648, 6.141, 10.975], [8.381, 8.648, 1.067], [10.814, 4.837, 8.763], [1.409, 8.822, 0.511], [7.994, 1.432, 1.956], [8.793, 1.282, 6.777], [3.115, 3.958, 9.299], [2.121, 3.706, 3.371], [0.793, 3.536, 6.287], [7.54, 10.037, 3.321], [5.74, 8.542, 9.704], [2.661, 6.769, 10.054], [7.849, 6.611, 3.505], [7.785, 3.618, 3.745], [6.728, 6.178, 0.561], [9.135, 2.23, 10.07], [9.578, 10.843, 11.082], [10.875, 10.051, 2.881], [3.742, 4.042, 6.102], [6.043, 0.91, 4.631], [0.694, 0.84, 5.755], [2.194, 9.424, 8.885], [10.996, 5.984, 5.219], [4.437, 0.38, 1.819], [9.964, 6.712, 7.188], [5.197, 5.996, 9.019], [10.625, 3.382, 3.487], [6.197, 3.388, 0.554], [3.521, 1.446, 4.815], [9.45, 1.273, 3.966], [7.253, 11.107, 8.968], [10.69, 0.207, 8.747], [5.159, 10.208, 7.509], [6.461, 2.347, 9.123], [7.688, 9.867, 6.172], [2.636, 10.053, 5.81], [2.29, 1.195, 8.016], [1.288, 0.318, 10.901], [6.841, 10.89, 0.519]], "W": [[8.96, 2.806, 2.669], [10.741, 0.956, 10.468], [5.562, 0.568, 8.519], [10.613, 7.872, 5.775], [1.544, 8.188, 9.98], [11.148, 5.072, 7.022]]}}, "run_times": ["r²SCAN response to a field in our DFT code, 4 runs (99 to 104 atoms): 35 to 42 s each on one H100."]}